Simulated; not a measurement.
{"formula": "Y2C", "space_group": "R-3m", "property": "relaxed structure and ground state", "method": {"name": "MS2", "program": "VASP 6.6.1", "in_general": "The crystal is relaxed with density functional theory in VASP, a plane-wave PAW code, using MS2, a meta-GGA functional, with spin. DFT starts from a learned potential's guess (PET-MAD or PET-OMat) where that lies near the starting structure, and from the starting structure too where the guess goes far. A few collinear magnetic orders are tried wherever a moment survives, and the relaxation keeps the starting symmetry unless such an order lowers it. All this is at 0 K, for perfectly ordered crystals, without zero-point energy, spin–orbit coupling, a Hubbard U or long-range dispersion forces. VASP gives the energies, forces and stresses, and our own optimiser moves the atoms and the cell, with the stress corrected for the finite cutoff. In our tests, runs on one structure settled in states up to 0.17 eV per atom apart, and volumes were up to 8% too small.", "caveats": ["In our tests on magnetic metals, MS2's runs in VASP on one structure settled in states up to 0.17 eV per atom apart."]}, "values": {"volume_Å3_per_atom": 22.89, "density_g_per_cm3": 4.59, "formation_energy_eV_per_atom": -0.355, "band_gap_eV": 0.0, "magnetic_order": "ferromagnetic", "net_spin_moment_μB_per_formula_unit": 0.29, "largest_atomic_spin_moment_μB": 0.03}, "structure": {"cell": {"a": 3.609, "c": 18.262}, "sites": [["Y", "6c", 0, 0, 0.2599], ["C", "3a", 0, 0, 0]], "relaxed_in": "MS2", "starting_structure": "a measured one from the Crystallography Open Database", "before_relaxation": {"space_group": "R-3m", "cell": {"a": 3.625, "c": 17.964}, "sites": [["Y", "6c", 0, 0, 0.2579], ["C", "3a", 0, 0, 0]]}}, "measured": ["Measured at an unlisted temperature: a = 3.625 Å and c = 17.964 Å (Maehlen et al., Journal of Alloys and Compounds 351, 151, 2003; COD 1531888). The relaxed volume is 0.8% larger. In the measured cell, the relaxed fractional coordinates put every atom within 0.04 Å of its measured place."], "notes_on_the_results": {"notes": ["Relaxed Y₂C: space group R-3m, 3 atoms in the primitive cell, 22.89 Å³ per atom, 4.59 g/cm³", "Neighbours: Y has 3 C at 2.48 Å and 9 Y (3 at 3.40 and 6 at 3.61 Å). C has 6 Y at 2.48 Å [CY₆ octahedron, angles 87 to 93°].", "The strongest bonds, judged by their lengths, form layers, and the shortest contact between those is Y–Y at 3.99 Å.", "Formation energy: −0.355 eV per atom, from hcp Y (space group P6_3/mmc, ferromagnetic in MS2, unlike the real metal) and graphite (space group P6_3/mmc).", "Magnetism: undecided, since no order with opposed spins was tried. The results here are for parallel spins, which make it ferromagnetic, with a net moment of 0.29 μB per formula unit (μ₀M = 0.050 T). It lies between the atoms. DFT often gives a metal weak moments that the real one lacks, so these may not be real.", "This is the lowest state found from two collinear starts. On the structure relaxed from parallel spins, rougher runs with fewer k-points give the states these energies in meV per Y: parallel, 0; no moments, +5.0. With each relaxed and with the full k-points, the best other state lies 4.5 meV per Y higher. Most of the moment lies outside the spheres of the atoms that count as magnetic, so these energies aren't couplings between those atoms' spins, and aren't counted as such.", "Band gap (MS2): none, so it is a metal. The density of states at the Fermi level, averaged over about 0.1 eV, is 0.57 per eV per atom. Its spin polarisation is 34%, in favour of the minority spin."]}, "run_times": {"this_calculation": ["VASP, MS2 single point, 3 runs (3 atoms, light settings): from 32 s (432 k-points) to 1.8 min (432 k-points, spin-polarised) on 4 vCPUs (AMD EPYC), summing to 3.0 min.", "The learned potential PET-OMat, finite-difference Hessian to precondition DFT's relaxation, 4 runs (3 atoms): 10 s each on 4 vCPUs (AMD EPYC), summing to 40 s.", "VASP, MS2 relaxation, 3 runs (3 atoms): from 2.3 min (338 k-points, spin-polarised, 4 steps) to 11 min (1,728 k-points, spin-polarised, 3 steps) on 16 vCPUs (AMD EPYC), summing to 17 min.", "VASP, MS2 relaxation (3 atoms, 256 k-points, 3 steps): 96 s on 4 vCPUs (Intel Xeon).", "VASP, MS2 single point with band energies (3 atoms, 1,728 k-points, bands at 180 k-points, spin-polarised): 4.6 min on 16 vCPUs (AMD EPYC).", "Together these used 6.0 vCPU-hours."]}}